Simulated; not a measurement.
{"formula": "Ca6Bi2P", "space_group": "P2_1/c", "property": "plasma frequency and Fermi velocity", "method": {"name": "r²SCAN+rVV10", "program": "The DFT code and BoltzTraP2 26.3.1", "known_error": "In our tests on 28 metals, its plasma frequencies missed the measured ones by 13% in the median and were mostly too high, most of all in the magnets Fe and FeSn, at 1.7 and 2.6 times the measured."}, "notes": ["BoltzTraP2 interpolated the bands from 275 irreducible k-points. The sums over the Fermi surface are at 300 K, without spin–orbit coupling. The plasma frequency is Drude's, unscreened. All electrons are taken to have one mean free path λ, which isn't calculated. Correlations that make electrons heavier are left out.", "These are the figures of the magnetic order that is given, and can change much with that order."], "caution": "Some of these results are doubtful; see the notes after them.", "values": {"plasma_frequency_eV": 0.35, "rms_fermi_velocity_1e5_m_per_s": 1.31, "resistivity_times_mean_free_path_1e-16_ohm_m2": 566, "lowest_plasma_frequency_eV": 0.31, "highest_plasma_frequency_eV": 0.38, "resistivity_times_mean_free_path_along_best_axis_1e-16_ohm_m2": 499, "resistivity_times_mean_free_path_along_worst_axis_1e-16_ohm_m2": 694, "spin_polarisation_of_current_percent": 5}, "structure": {"cell": {"a": 7.128, "b": 8.184, "c": 12.442, "beta": 124.35}, "sites": [["Ca", "4e", 0.1603, 0.0286, 0.2596], ["Ca", "4e", 0.2235, 0.6977, 0.0454], ["Ca", "4e", 0.378, 0.1796, 0.0555], ["Bi", "4e", 0.2829, 0.0938, 0.7446], ["P", "2a", 0, 0, 0]], "relaxed_in": "r²SCAN+rVV10", "starting_structure": "a calculated one from the Alexandria database"}, "ground_state": {"method": "r²SCAN+rVV10", "program": "dft", "energy_above_hull_meV_per_atom": 93, "magnetic_order": "ferromagnetic", "kind_of_order_is_decided_in_this_method": false}, "notes_on_the_results": {"notes": ["The plasma frequency is 0.38 eV along b, 0.37 at 12° from a and 0.31 at 12° from the normal to the ab plane, with a root mean square of 0.35.", "The resistivity times λ is 499 × 10⁻¹⁶ Ω m² along b, 540 at 9° from a and 694 at 9° from the normal to the ab plane, with a harmonic mean of 566.", "The mean plasma frequency is 0.26 eV for the majority spin and 0.24 eV for the minority spin, which add in squares. In these sums the two spins have 0.07 and 0.03 states per eV and atom, with root-mean-square velocities of 1.13 and 1.67 × 10⁵ m/s. With one relaxation time, the current's spin polarisation is 5%, in favour of the majority spin.", "In this method it has few carriers, whose number rests on a slight overlap of the bands, so these figures are only rough.", "The remaining notes are on the crystal's structure and ground state.", "The magnetic order is undecided, since a rougher run with opposed spins, which are slight within the atomic spheres, ended near or below parallel spins and wasn't followed up. DFT often gives a metal weak moments that the real one lacks, so this one's may not be real.", "The ground state's bands, in r²SCAN+rVV10, touch or overlap only slightly, and that functional can close a real gap."]}, "run_times": {"this_property": ["r²SCAN+rVV10 single point with band energies, 5 runs (18 atoms, 144 k-points, spin-polarised): from 41 s (bands at 45 k-points) to 2.0 min (bands at 320 k-points) on 16 vCPUs, summing to 7.6 min.", "BoltzTraP2, band interpolation and Boltzmann transport, 3 runs (18 atoms): from 2 s (12 bands, 45 irreducible k-points) to 3 s (13 bands, 275 irreducible k-points) on 4 vCPUs (Intel Xeon), summing to 7 s.", "Together these used 2.0 vCPU-hours."]}}